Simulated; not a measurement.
{"formula": "Ba3Rh4Ga4", "space_group": "I-43m", "property": "Bader charges", "method": {"name": "r²SCAN, with Bader's analysis of the density", "program": "our DFT code", "known_error": "In our tests on over 100 crystals, our DFT code's and VASP's mean charges of an element differed by 0.01 e in the median, and by about 0.3 e at most, in perchlorates, where our DFT code's match a calculation with all the electrons."}, "notes": ["A Bader charge is not an oxidation state: in a salt it's usually smaller, and in an alloy it also counts how the atoms share the space.", "Our own script averages the atoms' charges, and gives any maximum of the density on a bond between two like atoms of a non-metal or metalloid to those atoms.", "Electrons between the atoms, as in an electride, count as an atom's unless the density has a maximum there."], "structure": {"cell": {"a": 7.895}, "sites": [["Ba", "6b", 0, 0.5, 0.5], ["Rh", "8c", 0.1288, 0.1288, 0.1288], ["Ga", "8c", 0.3117, 0.3117, 0.3117]], "relaxed_in": "r²SCAN", "starting_structure": "a calculated one from the Alexandria database"}, "values": {"mean_charges_e": {"Ba": 1.18, "Rh": -0.86, "Ga": -0.02}, "mean_basin_volumes_Å3": {"Ba": 26.0, "Rh": 22.3, "Ga": 19.8}}, "ground_state": {"method": "r²SCAN", "program": "our DFT code", "energy_above_hull_meV_per_atom": 71, "magnetic_order": "none"}, "run_times": {"this_property": ["Our DFT code, r²SCAN single point with Bader charges (11 atoms, 8×8×8 k-mesh): 34 s on 4 vCPUs (AMD EPYC)."]}}